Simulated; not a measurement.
{"formula": "Y4Sc2C3S3", "space_group": "C2/c", "property": "band gap under pressure", "method": {"name": "r²SCAN, from cells of slightly less and more volume with the shape and atoms relaxed, at 0 K", "program": "dft", "known_error": "In our tests of r²SCAN on nine mostly stiff crystals without moments, the gap's dE/d ln V was on average 1.0 eV from the measured one and its dE/dP 7 meV per GPa, though a soft crystal's error per GPa can be many times that."}, "caution": "The crystal's structure or ground state is in some doubt; see the notes after the results.", "values": {"gap_slope_with_pressure_meV_per_GPa": -22.3, "gap_slope_with_log_volume_eV": 2.56, "least_direct_gap_slope_with_log_volume_eV": 2.44, "hydrostatic_bulk_modulus_GPa": 115}, "structure": {"cell": {"a": 10.874, "b": 6.277, "c": 13.126, "beta": 105.95}, "sites": [["Y", "8f", 0.1188, 0.0842, 0.1061], ["Y", "8f", 0.215, 0.0822, 0.3939], ["Sc", "8f", 0.0496, 0.4181, 0.9029], ["C", "4c", 0.25, 0.25, 0], ["C", "8f", 0.079, 0.2631, 0.5], ["S", "4e", 0, 0.9007, 0.25], ["S", "8f", 0.159, 0.4242, 0.2503]], "relaxed_in": "r²SCAN", "starting_structure": "a calculated one from the Open Quantum Materials Database"}, "ground_state": {"method": "r²SCAN", "program": "dft", "energy_above_hull_meV_per_atom": 51, "band_gap_eV": 0.28, "magnetic_order": "none"}, "notes_on_the_results": {"notes": ["With 1% less and more volume (steps of 0.01 in ln V), and the shape and atoms relaxed, the pressure changes by +1.17 and −1.12 GPa, which is a bulk modulus of 115 GPa. Each 1% of volume changes a by 0.34%, b by 0.33% and c by 0.33%, and the angles too.", "The r²SCAN gap changes by −26 meV when squeezed and by +26 meV when stretched, so dE/d ln V is 2.56 eV and dE/dP is −22.3 meV per GPa.", "The least direct gap changes by −25 meV when squeezed and by +24 meV when stretched, so its dE/d ln V is 2.44 eV and its dE/dP is −21.3 meV per GPa.", "The remaining notes are on the crystal's structure and ground state.", "In r²SCAN, a gap as narrow as this crystal's is often half the real one, or less."]}, "run_times": {"this_property": ["r²SCAN relaxation in a fixed cell, 7 runs (24 atoms, 100 k-points): from 9 s (1 step) to 61 s (4 steps) on 16 vCPUs, summing to 3.5 min.", "r²SCAN single point with band energies, 3 runs (24 atoms, 64 k-points, bands at 102 k-points): 12 to 13 s each on 16 vCPUs (AMD EPYC), summing to 38 s.", "Together these used 66 vCPU-minutes."]}}